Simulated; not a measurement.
{"series": "Core levels after a step on hydroxylated α-Al₂O₃(0001), with 15.3 bridging OH per nm²: SiH₂L₂ binds at O–H and loses L as HL", "what_changes": "the ligand L", "about": "These values are gathered from the members' own records, and the series may have further members that aren't given here. A pair of members is compared in the methods that have both. The methods disagree on it if two put it in opposite orders, each by more than any stated margin, and it's otherwise too close to tell if one is within that margin. Signs are counted likewise. A percentage is null where the mean size is within the margin. Agreement between methods doesn't show that they're right.", "quantities": [{"quantity": "Si 2p3/2 binding energy from the clean face's vacuum level, in eV", "methods_and_checks": ["Plane-wave PAW DFT in VASP 6.6.1, as the difference of total energies with and without a core hole, corrected on a surface for the hole's periodic images. Each functional takes the same structure, which r²SCAN+rVV10 in our DFT code relaxed, mostly from a learned potential's proposal. Each element's binding energies are tied to one measured line, so the functionals' agreement on their size shows little, and it's their changes between members that test them. The runs have a frozen core, and on our test molecules r²SCAN's 2p shifts of Al, Si, P and S were on average 6 to 7% larger than all-electron PySCF's, by up to 0.6 eV, and some metals' were off by as large a share or more. A small shift whose initial- and final-state parts nearly cancel can be off by a larger one. A member with unlike atoms of an element gives the sort that its note names. Unless the quantity names an element, that atom can be of another element from one member to the next, as the one that binds comes first. Outside metals each face has its own zero, its vacuum level, so a change of binding energy between faces includes that of their potentials, and spectra wouldn't show it as it stands. Members can differ in their site and coverage, and their own records have the known errors."], "members": [{"member": "Cl", "note": "2p3/2 of Si in ClH2Si, bonded to 2 H and Cl, and to O of the surface; its sort is unchecked against measurements", "r²SCAN": 106.39, "HSE06": 106.42, "PBEsol": 106.25}, {"member": "I", "note": "2p3/2 of Si in H2ISi, bonded to 2 H and I, and to O of the surface; its sort is unchecked against measurements", "r²SCAN": 105.88, "HSE06": 105.93, "PBEsol": 105.77}, {"member": "NEt₂", "note": "2p3/2 of Si in C4H12NSi, bonded to 2 H and N, and to O of the surface; its sort is unchecked against measurements", "r²SCAN": 105.53, "HSE06": 105.55, "PBEsol": 105.43}, {"member": "NHtBu", "note": "2p3/2 of Si in C4H12NSi, bonded to 2 H and N, and to O of the surface; its sort is unchecked against measurements", "r²SCAN": 105.57, "HSE06": 105.59, "PBEsol": 105.47}], "agreement": {"margin": 0.1, "all methods": {"on_each_member's_sign": {"agree": 4, "disagree": 0}, "on_each_pair's_order": {"agree": 5, "disagree": 0, "too_close_to_tell": 1}}, "HSE06 against r²SCAN": {"on_each_member's_sign": {"agree": 4, "disagree": 0}, "on_each_pair's_order": {"agree": 5, "disagree": 0, "too_close_to_tell": 1}, "mean_difference": 0.03, "mean_absolute_difference_as_percent_of_the_mean_size": 0.0, "mean_absolute_difference_in_changes_between_members_as_percent_of_their_mean_size": 3.5}, "PBEsol against r²SCAN": {"on_each_member's_sign": {"agree": 4, "disagree": 0}, "on_each_pair's_order": {"agree": 5, "disagree": 0, "too_close_to_tell": 1}, "mean_difference": -0.112, "mean_absolute_difference_as_percent_of_the_mean_size": 0.1, "mean_absolute_difference_in_changes_between_members_as_percent_of_their_mean_size": 4.5}}}, {"quantity": "shift from the substrate's own line, of a surface atom that the species has changed, in eV", "methods_and_checks": ["Plane-wave PAW DFT in VASP 6.6.1, as the difference of total energies with and without a core hole, corrected on a surface for the hole's periodic images. Each functional takes the same structure, which r²SCAN+rVV10 in our DFT code relaxed, mostly from a learned potential's proposal. Each element's binding energies are tied to one measured line, so the functionals' agreement on their size shows little, and it's their changes between members that test them. The runs have a frozen core, and on our test molecules r²SCAN's 2p shifts of Al, Si, P and S were on average 6 to 7% larger than all-electron PySCF's, by up to 0.6 eV, and some metals' were off by as large a share or more. A small shift whose initial- and final-state parts nearly cancel can be off by a larger one. A member with unlike atoms of an element gives the sort that its note names. Unless the quantity names an element, that atom can be of another element from one member to the next, as the one that binds comes first. Outside metals each face has its own zero, its vacuum level, so a change of binding energy between faces includes that of their potentials, and spectra wouldn't show it as it stands. Members can differ in their site and coverage, and their own records have the known errors."], "members": [{"member": "Cl", "note": "1s of surface O bonded to 2 Al, and to Si of the species; its sort is unchecked against measurements", "r²SCAN": 1.26, "HSE06": 1.26, "PBEsol": 1.21}, {"member": "I", "note": "1s of surface O bonded to 2 Al, and to Si of the species; its sort is unchecked against measurements", "r²SCAN": 1.1, "HSE06": 1.09, "PBEsol": 1.05}, {"member": "NEt₂", "note": "1s of surface O bonded to 2 Al, and to Si of the species; its sort is unchecked against measurements", "r²SCAN": 0.93, "HSE06": 0.92, "PBEsol": 0.89}, {"member": "NHtBu", "note": "1s of surface O bonded to 2 Al, and to Si of the species; its sort is unchecked against measurements", "r²SCAN": 0.93, "HSE06": 0.92, "PBEsol": 0.89}], "agreement": {"margin": 0.1, "all methods": {"on_each_member's_sign": {"agree": 4, "disagree": 0}, "on_each_pair's_order": {"agree": 5, "disagree": 0, "too_close_to_tell": 1}}, "HSE06 against r²SCAN": {"on_each_member's_sign": {"agree": 4, "disagree": 0}, "on_each_pair's_order": {"agree": 5, "disagree": 0, "too_close_to_tell": 1}, "mean_difference": -0.0075, "mean_absolute_difference_as_percent_of_the_mean_size": 0.7, "mean_absolute_difference_in_changes_between_members_as_percent_of_their_mean_size": 2.6}, "PBEsol against r²SCAN": {"on_each_member's_sign": {"agree": 4, "disagree": 0}, "on_each_pair's_order": {"agree": 5, "disagree": 0, "too_close_to_tell": 1}, "mean_difference": -0.045, "mean_absolute_difference_as_percent_of_the_mean_size": 4.3, "mean_absolute_difference_in_changes_between_members_as_percent_of_their_mean_size": 3.4}}}, {"quantity": "N 1s binding energy from the clean face's vacuum level, in eV", "methods_and_checks": ["Plane-wave PAW DFT in VASP 6.6.1, as the difference of total energies with and without a core hole, corrected on a surface for the hole's periodic images. Each functional takes the same structure, which r²SCAN+rVV10 in our DFT code relaxed, mostly from a learned potential's proposal. Each element's binding energies are tied to one measured line, so the functionals' agreement on their size shows little, and it's their changes between members that test them. The runs have a frozen core, and on our test molecules r²SCAN's 2p shifts of Al, Si, P and S were on average 6 to 7% larger than all-electron PySCF's, by up to 0.6 eV, and some metals' were off by as large a share or more. A small shift whose initial- and final-state parts nearly cancel can be off by a larger one. A member with unlike atoms of an element gives the sort that its note names. Unless the quantity names an element, that atom can be of another element from one member to the next, as the one that binds comes first. Outside metals each face has its own zero, its vacuum level, so a change of binding energy between faces includes that of their potentials, and spectra wouldn't show it as it stands. Members can differ in their site and coverage, and their own records have the known errors."], "members": [{"member": "NEt₂", "note": "1s of N in C4H12NSi, bonded to 2 C and Si; its sort is unchecked against measurements", "r²SCAN": 402.79, "HSE06": 402.83, "PBEsol": 402.95}, {"member": "NHtBu", "note": "1s of N in C4H12NSi, bonded to H, C and Si; its sort is unchecked against measurements", "r²SCAN": 402.68, "HSE06": 402.69, "PBEsol": 402.78}], "agreement": {"margin": 0.1, "all methods": {"on_each_member's_sign": {"agree": 2, "disagree": 0}, "on_each_pair's_order": {"agree": 1, "disagree": 0}}, "HSE06 against r²SCAN": {"on_each_member's_sign": {"agree": 2, "disagree": 0}, "on_each_pair's_order": {"agree": 1, "disagree": 0}, "mean_difference": 0.025, "mean_absolute_difference_as_percent_of_the_mean_size": 0.0, "mean_absolute_difference_in_changes_between_members_as_percent_of_their_mean_size": 27.3}, "PBEsol against r²SCAN": {"on_each_member's_sign": {"agree": 2, "disagree": 0}, "on_each_pair's_order": {"agree": 1, "disagree": 0}, "mean_difference": 0.13, "mean_absolute_difference_as_percent_of_the_mean_size": 0.0, "mean_absolute_difference_in_changes_between_members_as_percent_of_their_mean_size": 54.5}}}, {"quantity": "C 1s binding energy from the clean face's vacuum level, in eV", "methods_and_checks": ["Plane-wave PAW DFT in VASP 6.6.1, as the difference of total energies with and without a core hole, corrected on a surface for the hole's periodic images. Each functional takes the same structure, which r²SCAN+rVV10 in our DFT code relaxed, mostly from a learned potential's proposal. Each element's binding energies are tied to one measured line, so the functionals' agreement on their size shows little, and it's their changes between members that test them. The runs have a frozen core, and on our test molecules r²SCAN's 2p shifts of Al, Si, P and S were on average 6 to 7% larger than all-electron PySCF's, by up to 0.6 eV, and some metals' were off by as large a share or more. A small shift whose initial- and final-state parts nearly cancel can be off by a larger one. A member with unlike atoms of an element gives the sort that its note names. Unless the quantity names an element, that atom can be of another element from one member to the next, as the one that binds comes first. Outside metals each face has its own zero, its vacuum level, so a change of binding energy between faces includes that of their potentials, and spectra wouldn't show it as it stands. Members can differ in their site and coverage, and their own records have the known errors."], "members": [{"member": "NEt₂", "note": "1s of C in C4H12NSi, bonded to 2 H, N and C; its sort is unchecked against measurements", "r²SCAN": 290.14, "HSE06": 290.17, "PBEsol": 290.13}, {"member": "NHtBu", "note": "1s of C in C4H12NSi, bonded to N and 3 C; its sort is unchecked against measurements", "r²SCAN": 290.69, "HSE06": 290.75, "PBEsol": 290.76}], "agreement": {"margin": 0.1, "all methods": {"on_each_member's_sign": {"agree": 2, "disagree": 0}, "on_each_pair's_order": {"agree": 1, "disagree": 0}}, "HSE06 against r²SCAN": {"on_each_member's_sign": {"agree": 2, "disagree": 0}, "on_each_pair's_order": {"agree": 1, "disagree": 0}, "mean_difference": 0.045, "mean_absolute_difference_as_percent_of_the_mean_size": 0.0, "mean_absolute_difference_in_changes_between_members_as_percent_of_their_mean_size": 5.5}, "PBEsol against r²SCAN": {"on_each_member's_sign": {"agree": 2, "disagree": 0}, "on_each_pair's_order": {"agree": 1, "disagree": 0}, "mean_difference": 0.03, "mean_absolute_difference_as_percent_of_the_mean_size": 0.0, "mean_absolute_difference_in_changes_between_members_as_percent_of_their_mean_size": 14.5}}}]}